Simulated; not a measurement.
{"formula": "Na2Sn(BO3)2", "space_group": "R-3", "property": "relaxed structure and formation energy", "method": {"name": "r²SCAN", "program": "dft", "known_error": "On oxides and halides in our tests, it missed measured formation enthalpies by 0.07 eV per atom and volumes by 1% on average. Its competing phases and elements may have used any of our builds. Put on one zero, their energies agreed within 0.13 meV per atom in nine of ten, but about one magnetic run in fifty ended in another state."}, "notes": ["A learned potential took the relaxation's first steps, and DFT finished it. No distortion of lower symmetry was looked for, except any that an order of spins or orbitals brings, so the crystal may be unstable against one.", "The values with spin–orbit coupling rest on a further run, with no atom moved. All the others leave it out.", "The hull is built from a list of measured and predicted phases of these elements, in the same method. Most of those were relaxed by a learned potential and then loosely by DFT, which in a few left the potential's cell as it was.", "Our list of phases has no other structure of this formula, so none was compared.", "The gap in r²SCAN is typically 20 to 30% too narrow, by our tests."], "values": {"formation_energy_eV_per_atom": -2.301, "energy_above_hull_meV_per_atom": 0, "cohesive_energy_eV_per_atom": 5.47, "band_gap_eV": 4.15, "gap_is_direct": false, "least_direct_gap_eV": 4.75, "density_g_per_cm3": 3.96, "volume_Å3_per_atom": 10.75, "magnetic_order": "none", "formation_energy_with_spin_orbit_eV_per_atom": -2.298, "band_gap_with_spin_orbit_eV": 4.16, "least_direct_gap_with_spin_orbit_eV": 4.74, "dimensions_of_bonding": 3, "is_polar": false, "nearest_neighbours_Å": {"B–O": 1.38, "Sn–O": 2.06, "Na–O": 2.3}, "neighbours": {"Na": "6 O (3 at 2.30 and 3 at 2.55 Å) [3 more O at 3.13 Å]", "Sn": "6 O at 2.06 Å [SnO₆ octahedron]", "B": "3 O at 1.38 Å", "O": "1 B at 1.38 Å, 1 Sn at 2.06 Å and 2 Na at 2.30 and 2.55 Å"}, "shortest_distances_of_other_pairs_Å": {"Na–Na": 3.0, "Na–Sn": 3.2}, "lowest_mixture_of_other_formulas": [{"formula": "NaBO2", "space_group": "R-3c", "share_of_atoms": 0.727, "formation_energy_eV_per_atom": -2.435, "structure_is_from": "the Materials Project"}, {"formula": "SnO2", "space_group": "P4_2/mnm", "share_of_atoms": 0.273, "formation_energy_eV_per_atom": -1.869, "structure_is_from": "the Materials Project"}], "energy_above_that_mixture_meV_per_atom": -20}, "structure": {"cell": {"a": 4.972, "c": 16.571}, "sites": [["Na", "6c", 0, 0, 0.1933], ["Sn", "3a", 0, 0, 0], ["B", "6c", 0, 0, 0.4056], ["O", "18f", 0.0313, 0.4239, 0.2581]], "relaxed_in": "r²SCAN", "before_relaxation": {"source": "a calculated one, made by putting other elements into a structure from the Materials Project or the Crystallography Open Database and relaxing it with the learned potential PET-OMat", "space_group": "R-3", "cell": {"a": 5.031, "c": 16.87}, "sites": [["Na", "6c", 0, 0, 0.1943], ["Sn", "3a", 0, 0, 0], ["B", "6c", 0, 0, 0.4054], ["O", "18f", 0.0321, 0.4254, 0.2581]]}}, "notes_on_the_results": {"notes": ["Through its 6 O, Na shares a face with 1 Sn, edges with 3 Na, and corners with 3 Sn and 6 B. Through its 6 O, Sn shares faces with 2 Na, and corners with 6 Na and 6 B. Through its 3 O, B shares corners with 6 Na and 3 Sn.", "The formation energy is relative to bcc Na, grey Sn, α-rhombohedral B and O₂ molecules.", "No moments survive from a start with parallel spins.", "The band gap is indirect, from the zone-boundary point k = (0, 0.5, 1) to Γ. The least direct gap lies at Γ. Here k is in the reciprocal axes of the conventional cell."]}, "run_times": {"relaxation_and_ground_state": ["The learned potential PET-MAD, first guess at the structure, which DFT may not use (11 atoms): 12 s on 4 vCPUs (Intel Xeon).", "r²SCAN single point, 3 runs (11 atoms): from 5 s (81 k-points, spin-polarised) to 10 s (4×4×4 k-mesh) on 4 vCPUs, summing to 25 s.", "r²SCAN relaxation (11 atoms, 81 k-points, 7 steps): 5 s on 4 vCPUs (Intel Xeon 6975P-C).", "r²SCAN single point with band energies, 3 runs (11 atoms, 81 k-points): from 4 s (bands at 41 k-points) to 10 s (bands at 19 k-points) on 4 vCPUs (Intel Xeon), summing to 21 s.", "r²SCAN+SOC single point with band energies (11 atoms, 4×4×4 k-mesh, bands at 10 k-points): 7 s on 4 vCPUs (Intel Xeon 6975P-C).", "Together these used 4.7 vCPU-minutes."]}}